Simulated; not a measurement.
{"material": "amorphous SiO₂/largely crystalline HfO₂ with an oxide layer of 50% Na and 50% Tc, at 10.9×10¹⁴ cations/cm²", "family": "thinner and thicker dipole layers between amorphous silica and largely crystalline hafnia", "design": {"dopant": "Na", "codopant": "Tc", "share": 50, "cations": 12}, "added_cations_1e14_per_cm2": {"Na": 5.44, "Tc": 5.44}, "method": "Learned potentials made this structure. NEP89 quenched the two films, and PET-MAD relaxed them, and then, with every mass set to 25 u, melted the middle of the stack at 5000 K, held it at 3200 K for 4.5 ps, cooled it to 1400 K in 9 ps and then to 100 K, and relaxed it. r²SCAN at 500 eV (PAW, Γ point, dipole correction) then relaxed it for up to 12 steps, towards 0.12 eV/Å. Atoms tagged 0 stayed where the potentials put them, and those tagged 2 moved as one body. The undoped stacks' and crystalline oxides' values were calculated beforehand in the DFT code, with the same PAW files. A threshold shift is the vacuum step of a blank, which is the same stack with a layer of HfO₂, less this stack's. In trials with Tc alone, at eight cations a cell, no chain of bonds joined the silica to the hafnia in 8 of 11 cells. The shift of such a cell is that of two separate faces with the oxide between them, and not of a bonded gate stack. The blank's layer has as many cations as this one. What HSE06 adds to the blank is taken from a blank with eight. No cell was tested for whether bonds still join the silica to the hafnia.", "check_against_measurements": "At this dose the method failed its check. With La, Al and Y, mean shifts from the blank were 0.37 V off, where predicting no shift gives 0.29, though the three came out in the measured order. From the stack with no layer, which wasn't the check's zero, they were 0.20 V off. The measured values were interpolated or scaled from other doses, and the other elements and quantities are unchecked at this one. No measured shift was compared for Na. No measured shift was compared for Tc.", "limits": "There is no silicon channel, gate metal or fixed charge, and the layer was put at the interface by hand. The potentials have no explicit long-range electrostatics. PET-MAD's energies favour large dipoles more than r²SCAN's do, so it probably exaggerates differences between layers. The slab's free faces can set its gap. The melt's height is fixed by an assumed volume for each oxide, which the added thickness mostly repeats.", "note": "This is one small glass. Its step scatters from glass to glass by 0.6 to 1.2 V, depending on the layer, so only the mean of many is a prediction. A state's shares are as the DFT code divides it among the atoms, and another division would give other shares.", "zero_of_the_shifts": "The blank only adds HfO₂ to HfO₂, which should shift nothing, yet its vacuum step lies 0.41 ± 0.05 V from that of the stack with no layer, for an unknown cause. So the zero of these shifts is unsure by about that much, and those from the blank were mostly more negative than the measured ones.", "r2SCAN": {"vacuum_step_hafnia_less_silica_eV": 0.167, "slab_gap_eV": 1.441, "highest_filled_state_shares": {"Si": 0.0, "O": 0.94, "Hf": 0.05, "Na": 0.0, "Tc": 0.0}, "lowest_empty_state_shares": {"Si": 0.0, "O": 0.49, "Hf": 0.03, "Na": 0.0, "Tc": 0.49}, "threshold_shift_V": -1.67, "largest_force_left_eV_per_angstrom": 0.233, "dopants": {"Na": {"effective_coordination_number": 4.37, "oxygen_bond_angstrom": 2.386, "share_of_its_oxygens_on_Si": 0.29, "share_of_its_oxygens_on_Hf": 0.38}, "Tc": {"effective_coordination_number": 3.96, "oxygen_bond_angstrom": 1.719, "share_of_its_oxygens_on_Si": 0.0, "share_of_its_oxygens_on_Hf": 0.33}}, "Si_O_Si_bridges": 47, "oxygens_on_one_Si": 2, "O_O_bonds": 0}, "structure_from_the_learned_potentials": {"cell_angstrom": [10.5, 10.5, 32.0], "elements": "Si O O Si O O Si O O O O O O O O O O O Si Si O Si O O O O Si Si O O Si O O Si Si O Si O Si Si O O O O Si Si O O O O O O O Si Si O O O Si Si Si O O Si O O O Si O O O Si O O O O Hf O O O O Hf O O O O Hf O O O O O O Hf O Hf O O Hf O O O O Hf Hf Hf Hf Hf O Hf Hf Hf Hf O Hf Hf Hf O Hf O O O O Hf O Hf O O O O O O O O O O Hf O O Hf O Hf O O O O Na Tc Tc O Tc O Tc O O O O Na O O Na O Na Tc O O Na O O Tc O O O O O O O Na O O", "tags": "001001101000110110010000100110111011001001111000011011011100100101110101111211211112112222121222212212221121211121221122111221112212122211222112111111111111111111111111111111111111", "positions_angstrom": [[9.808, 4.388, 6.004], [6.827, 3.411, 7.797], [6.895, 7.855, 12.024], [0.954, 9.727, 6.451], [6.502, 7.398, 5.455], [5.024, 6.58, 9.75], [3.003, 4.497, 9.151], [2.878, 5.903, 8.36], [8.374, 7.606, 9.797], [0.759, 0.532, 5.465], [5.803, 4.938, 6.007], [9.678, 7.114, 7.459], [5.293, 5.78, 12.303], [4.349, 1.524, 11.449], [9.866, 4.404, 7.618], [3.279, 8.363, 9.432], [9.673, 1.336, 11.936], [4.779, 7.23, 7.292], [6.358, 0.833, 6.439], [8.68, 0.281, 11.168], [8.28, 4.0, 5.609], [10.03, 7.358, 5.896], [0.396, 3.266, 5.511], [7.738, 0.859, 7.338], [6.114, 4.245, 10.302], [0.888, 8.255, 5.77], [6.811, 3.658, 6.201], [8.372, 7.777, 11.401], [2.672, 10.037, 11.3], [4.859, 0.7, 7.155], [0.045, 4.182, 9.052], [5.59, 7.394, 14.357], [7.129, 0.655, 11.542], [3.263, 0.778, 7.589], [5.81, 3.277, 9.027], [3.468, 4.75, 10.716], [3.914, 7.117, 8.635], [10.159, 9.804, 7.473], [5.703, 0.838, 10.772], [6.037, 6.415, 6.65], [4.265, 3.652, 8.616], [0.03, 3.975, 12.245], [6.011, 1.751, 9.491], [1.615, 3.756, 8.934], [5.553, 7.349, 12.802], [0.844, 1.93, 6.316], [7.196, 6.24, 7.809], [6.655, 10.052, 5.458], [10.175, 5.834, 5.329], [1.636, 2.012, 11.303], [10.461, 5.471, 10.036], [2.39, 1.992, 6.879], [9.173, 6.519, 12.04], [2.883, 1.101, 10.807], [7.415, 8.677, 5.852], [9.065, 9.26, 11.684], [9.937, 2.952, 9.933], [3.073, 1.018, 9.194], [9.21, 0.554, 7.985], [8.287, 7.394, 8.227], [0.079, 2.57, 11.373], [6.299, 2.237, 5.594], [8.869, 8.301, 5.208], [3.881, 9.017, 10.81], [10.222, 1.77, 7.516], [0.396, 7.53, 17.27], [5.208, 9.844, 10.374], [5.016, 5.338, 10.788], [7.6, 8.695, 7.494], [8.974, 0.352, 9.576], [2.43, 9.941, 7.119], [0.03, 5.614, 11.684], [8.217, 8.874, 16.841], [1.448, 5.736, 20.689], [6.355, 5.284, 23.106], [6.231, 8.939, 26.781], [4.558, 1.624, 22.61], [4.206, 5.786, 20.68], [2.733, 8.942, 26.783], [2.725, 0.505, 23.059], [9.601, 5.23, 23.158], [0.93, 6.104, 22.604], [4.367, 3.504, 22.154], [4.478, 6.536, 24.778], [2.617, 1.984, 21.104], [6.661, 9.787, 18.84], [4.476, 2.539, 26.355], [9.729, 6.5, 26.74], [0.98, 9.261, 24.97], [2.73, 3.687, 26.792], [6.37, 7.568, 19.916], [6.227, 1.246, 26.726], [9.006, 8.35, 19.377], [2.73, 10.376, 25.249], [0.972, 1.291, 24.77], [6.232, 10.377, 25.253], [4.476, 1.286, 24.769], [3.935, 8.919, 20.342], [9.731, 10.381, 25.256], [9.731, 8.944, 26.787], [9.303, 2.46, 22.549], [4.481, 9.259, 24.964], [7.98, 1.29, 24.773], [4.481, 7.793, 26.359], [0.885, 1.7, 22.605], [7.973, 0.904, 22.66], [0.977, 2.539, 26.36], [2.682, 0.061, 20.43], [6.224, 3.687, 26.782], [5.285, 6.155, 18.934], [2.748, 4.005, 21.159], [7.978, 4.068, 22.648], [7.982, 7.793, 26.36], [4.778, 0.6, 20.914], [6.228, 5.127, 25.258], [2.728, 5.128, 25.265], [5.842, 9.322, 21.071], [8.203, 4.399, 20.594], [0.98, 7.795, 26.364], [9.728, 1.248, 26.73], [10.322, 2.584, 19.3], [0.648, 0.5, 21.01], [0.883, 3.023, 16.743], [9.73, 5.13, 25.266], [7.983, 6.539, 24.777], [10.029, 9.311, 21.142], [9.808, 10.469, 23.094], [6.124, 0.06, 23.094], [7.98, 4.013, 24.972], [7.984, 9.262, 24.967], [1.115, 3.651, 22.243], [2.73, 6.5, 26.736], [4.575, 2.439, 16.962], [2.726, 1.245, 26.72], [0.979, 4.014, 24.978], [6.233, 6.497, 26.73], [4.497, 6.385, 22.657], [3.377, 3.953, 14.898], [4.475, 4.01, 24.967], [7.978, 2.541, 26.359], [9.727, 3.69, 26.792], [2.581, 7.358, 20.142], [2.713, 7.459, 22.192], [0.976, 6.542, 24.782], [6.13, 3.592, 14.999], [2.755, 0.542, 18.462], [3.093, 5.636, 13.237], [0.574, 7.128, 15.644], [7.442, 3.386, 19.352], [5.833, 4.061, 19.256], [3.183, 0.029, 16.78], [8.092, 3.548, 17.814], [0.77, 3.621, 18.344], [10.257, 7.721, 22.184], [9.906, 5.897, 15.274], [6.699, 2.503, 22.549], [2.142, 6.454, 15.306], [7.542, 6.758, 15.392], [1.304, 8.886, 20.034], [4.234, 8.1, 12.091], [4.181, 7.482, 16.134], [5.622, 7.984, 22.468], [1.006, 8.649, 12.54], [7.602, 8.436, 18.358], [3.656, 7.032, 18.418], [2.774, 5.237, 23.186], [7.92, 7.502, 22.846], [4.958, 5.217, 16.939], [7.418, 1.773, 19.835], [4.744, 3.78, 15.944], [6.832, 6.921, 17.628], [10.484, 5.106, 18.274], [7.972, 9.827, 21.305], [0.223, 8.483, 14.654], [2.654, 1.085, 15.576], [2.396, 9.056, 16.466], [4.821, 10.14, 16.59], [0.859, 3.984, 14.718], [2.395, 3.81, 19.035], [1.256, 6.365, 12.299]]}, "structure_after_r2SCAN": {"cell_angstrom": [10.5, 10.5, 32.0], "elements": "Si O O Si O O Si O O O O O O O O O O O Si Si O Si O O O O Si Si O O Si O O Si Si O Si O Si Si O O O O Si Si O O O O O O O Si Si O O O Si Si Si O O Si O O O Si O O O Si O O O O Hf O O O O Hf O O O O Hf O O O O O O Hf O Hf O O Hf O O O O Hf Hf Hf Hf Hf O Hf Hf Hf Hf O Hf Hf Hf O Hf O O O O Hf O Hf O O O O O O O O O O Hf O O Hf O Hf O O O O Na Tc Tc O Tc O Tc O O O O Na O O Na O Na Tc O O Na O O Tc O O O O O O O Na O O", "tags": "001001101000110110010000100110111011001001111000011011011100100101110101111211211112112222121222212212221121211121221122111221112212122211222112111111111111111111111111111111111111", "positions_angstrom": [[9.808, 4.388, 6.004], [6.827, 3.411, 7.797], [6.882, 7.881, 12.07], [0.954, 9.727, 6.451], [6.502, 7.398, 5.455], [5.012, 6.573, 9.746], [3.001, 4.497, 9.151], [2.878, 5.903, 8.36], [8.328, 7.616, 9.795], [0.759, 0.532, 5.465], [5.803, 4.938, 6.007], [9.678, 7.114, 7.459], [5.294, 5.804, 12.292], [4.344, 1.537, 11.445], [9.866, 4.404, 7.618], [3.281, 8.384, 9.394], [9.665, 1.359, 11.921], [4.779, 7.23, 7.292], [6.358, 0.833, 6.439], [8.67, 0.302, 11.166], [8.28, 4.0, 5.609], [10.03, 7.358, 5.896], [0.396, 3.266, 5.511], [7.738, 0.859, 7.338], [6.108, 4.252, 10.305], [0.888, 8.255, 5.77], [6.811, 3.658, 6.201], [8.34, 7.789, 11.406], [2.666, 10.056, 11.263], [4.859, 0.7, 7.155], [0.047, 4.185, 9.049], [5.38, 7.427, 14.344], [7.12, 0.676, 11.533], [3.263, 0.778, 7.589], [5.808, 3.288, 9.032], [3.46, 4.746, 10.708], [3.914, 7.117, 8.635], [10.159, 9.804, 7.473], [5.696, 0.855, 10.768], [6.037, 6.415, 6.65], [4.265, 3.652, 8.616], [0.018, 4.02, 12.206], [6.003, 1.759, 9.482], [1.614, 3.759, 8.914], [5.513, 7.371, 12.796], [0.844, 1.93, 6.316], [7.196, 6.24, 7.809], [6.655, 10.052, 5.458], [10.175, 5.834, 5.329], [1.625, 2.029, 11.276], [10.441, 5.491, 9.996], [2.39, 1.992, 6.879], [9.151, 6.524, 12.001], [2.878, 1.125, 10.801], [7.415, 8.677, 5.852], [9.04, 9.273, 11.648], [9.935, 2.96, 9.922], [3.078, 1.033, 9.186], [9.21, 0.554, 7.985], [8.287, 7.394, 8.227], [0.071, 2.598, 11.372], [6.299, 2.237, 5.594], [8.869, 8.301, 5.208], [3.874, 9.04, 10.773], [10.222, 1.77, 7.516], [0.004, 8.125, 17.004], [5.203, 9.865, 10.351], [5.0, 5.336, 10.798], [7.6, 8.695, 7.494], [8.968, 0.364, 9.57], [2.43, 9.941, 7.119], [0.017, 5.643, 11.642], [7.926, 9.215, 16.821], [1.35, 5.919, 20.659], [6.235, 5.458, 23.09], [6.11, 9.139, 26.764], [4.503, 1.814, 22.614], [4.135, 5.994, 20.678], [2.612, 9.141, 26.766], [2.614, 0.738, 22.93], [9.474, 5.426, 23.141], [0.796, 6.278, 22.581], [4.228, 3.671, 22.188], [4.357, 6.736, 24.761], [2.396, 2.252, 20.923], [6.479, 10.042, 18.9], [4.355, 2.738, 26.338], [9.608, 6.7, 26.722], [0.859, 9.46, 24.952], [2.608, 3.887, 26.775], [6.244, 7.805, 19.905], [6.106, 1.445, 26.708], [8.854, 8.6, 19.32], [2.609, 10.576, 25.232], [0.851, 1.49, 24.753], [6.111, 10.576, 25.236], [4.354, 1.485, 24.752], [3.802, 9.137, 20.375], [9.61, 10.58, 25.238], [9.61, 9.143, 26.77], [9.199, 2.661, 22.547], [4.36, 9.458, 24.946], [7.859, 1.489, 24.756], [4.36, 7.992, 26.342], [0.75, 1.929, 22.561], [7.878, 1.093, 22.655], [0.856, 2.738, 26.342], [2.542, 0.29, 20.465], [6.103, 3.887, 26.765], [5.153, 6.404, 18.93], [2.656, 4.21, 21.165], [7.855, 4.265, 22.634], [7.861, 7.992, 26.343], [4.634, 0.836, 20.895], [6.107, 5.327, 25.241], [2.607, 5.327, 25.248], [5.704, 9.554, 21.056], [8.15, 4.764, 20.619], [0.859, 7.994, 26.347], [9.607, 1.448, 26.713], [10.39, 3.414, 19.268], [0.484, 0.719, 20.964], [1.057, 3.281, 16.743], [9.609, 5.33, 25.249], [7.862, 6.738, 24.76], [9.892, 9.509, 21.103], [9.698, 10.647, 23.072], [6.015, 0.268, 23.085], [7.859, 4.212, 24.955], [7.863, 9.461, 24.95], [1.015, 3.868, 22.27], [2.609, 6.699, 26.719], [5.008, 2.714, 16.572], [2.605, 1.445, 26.703], [0.858, 4.214, 24.96], [6.112, 6.696, 26.713], [4.375, 6.618, 22.652], [3.533, 4.214, 14.687], [4.354, 4.209, 24.95], [7.857, 2.741, 26.342], [9.606, 3.889, 26.775], [2.456, 7.589, 20.147], [2.59, 7.669, 22.19], [0.855, 6.741, 24.765], [6.346, 4.41, 14.87], [2.668, 0.696, 18.415], [3.06, 6.036, 13.345], [0.297, 7.471, 15.493], [7.58, 3.885, 19.187], [5.899, 4.354, 19.101], [3.11, 0.211, 16.754], [8.28, 4.393, 17.745], [1.017, 4.137, 18.223], [10.124, 7.895, 22.116], [9.618, 6.245, 15.161], [6.617, 2.677, 22.375], [1.857, 6.69, 15.296], [7.286, 6.598, 15.484], [1.172, 9.092, 20.011], [4.211, 8.101, 12.029], [3.922, 7.672, 16.138], [5.54, 8.181, 22.441], [0.943, 8.703, 12.295], [7.412, 8.704, 18.344], [3.533, 7.293, 18.411], [2.662, 5.443, 23.163], [7.808, 7.614, 22.776], [4.766, 5.481, 16.898], [7.694, 2.225, 19.371], [4.904, 4.173, 15.743], [6.696, 7.148, 17.623], [11.052, 5.72, 17.853], [7.846, 10.09, 21.261], [0.098, 8.709, 14.325], [2.766, 1.409, 15.617], [2.23, 9.329, 16.283], [4.732, 10.24, 16.647], [0.921, 4.363, 14.789], [2.621, 4.149, 18.957], [1.246, 6.426, 12.202]]}, "run_times": ["melt and quench of 2 cells with the learned potential PET-MAD, 64 runs (180 atoms): 3,535 to 6,091 s each on 4 vCPUs (AMD EPYC).", "r²SCAN relaxation, 128 runs (180 atoms): 208 to 1,401 s each on 16 vCPUs (AMD EPYC, Intel Xeon).", "HSE06 single point (180 atoms): 2,008 s on 16 vCPUs (AMD EPYC)."]}